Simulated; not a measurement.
{"formula": "KTaBr3Cl3", "space_group": "R3m", "property": "electric field gradients and quadrupole couplings", "method": {"name": "r²SCAN+rVV10", "program": "dft", "known_error": "In our tests on 74 crystals, 83 quadrupole couplings of various elements lay typically 10% from the measured ones, and within 25% four times in five, though small ones can be far off."}, "notes": ["The gradients are for atoms at rest. Vzz is the tensor's principal value of largest size. A coupling is the size of eQVzz/h, for the isotope's tabulated quadrupole moment Q (Stone, IAEA, INDC(NDS)-0833, 2021).", "Spin–orbit coupling is left out, which can move the gradients at and beside Ta. In our tests it moved some heavy elements' by next to nothing, and Bi's in Bi₂Se₃ by over half.", "The remaining notes are on the crystal's structure and ground state.", "The gap of a halide in r²SCAN+rVV10 is typically 25 to 35% too narrow, by our tests.", "With spin–orbit coupling a gap in r²SCAN+rVV10 is usually too narrow, so it needn't be nearer the real one than the gap without."], "values": {"sites": {"K": {"Vzz_1e21_V_per_m2": -0.44, "asymmetry": 0.0, "isotope": "39K", "quadrupole_coupling_size_MHz": 0.639, "highest_NQR_line_MHz": 0.32}, "Ta": {"Vzz_1e21_V_per_m2": 0.37, "asymmetry": 0.0, "isotope": "181Ta", "quadrupole_coupling_size_MHz": 28.2, "highest_NQR_line_MHz": 6.05}, "Br": {"Vzz_1e21_V_per_m2": 18.8, "asymmetry": 0.41, "isotope": "79Br", "quadrupole_coupling_size_MHz": 140, "highest_NQR_line_MHz": 72.2}, "Cl": {"Vzz_1e21_V_per_m2": 7.93, "asymmetry": 0.41, "Vzz_axis": "towards a neighbouring Ta", "isotope": "35Cl", "quadrupole_coupling_size_MHz": 15.7, "highest_NQR_line_MHz": 8.05}}}, "structure": {"cell": {"a": 7.167, "c": 17.391}, "sites": [["K", "3a", 0, 0, 0], ["Ta", "3a", 0, 0, 0.2524], ["Br", "9b", 0.1689, 0.8311, 0.8341], ["Cl", "9b", 0.156, 0.844, 0.329]], "relaxed_in": "r²SCAN+rVV10", "starting_structure": "a calculated one, made by putting other elements into a structure from the Materials Project or the Crystallography Open Database and relaxing it with the learned potential PET-OMat"}, "ground_state": {"method": "r²SCAN+rVV10", "program": "dft", "energy_above_hull_meV_per_atom": 30, "magnetic_order": "none"}, "notes_on_the_results": {"notes": ["By Löwdin's projections, Cl's p orbital along the axis of Vzz holds 1.70 electrons, and the two across it 1.84 each on average. These counts move charge from anions to cations, so they compare only between sites with like neighbours, and to about 0.03 electron. In our tests an imbalance of under 0.2 electron followed the gradient poorly."]}, "run_times": {"this_property": ["r²SCAN+rVV10 single point with electric field gradients (8 atoms, 196 k-points): 21 s on 4 vCPUs (Intel Xeon).", "r²SCAN+rVV10 single point (8 atoms, 196 k-points): 15 s on 4 vCPUs (AMD EPYC).", "Together these used 2.4 vCPU-minutes."]}}